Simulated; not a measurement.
{"formula": "KNaMgCl4", "space_group": "P2_1/m", "property": "relaxed structure and formation energy", "method": {"name": "r²SCAN+rVV10", "program": "dft"}, "notes": ["A learned potential took the relaxation's first steps, and DFT finished it. No distortion of lower symmetry was looked for, except any that an order of spins or orbitals brings, so the crystal may be unstable against one.", "The hull is built from a list of measured and predicted phases of these elements, in the same method. Most of those were relaxed by a learned potential and then loosely by DFT, which in a few left the potential's cell as it was.", "A label such as Cl1 counts that element's sites, in the structure's order.", "The formation energy is relative to bcc K, bcc Na, hcp Mg and Cl₂ molecules.", "Our list of phases has no other structure of this formula, so none was compared.", "The gap of a halide in r²SCAN+rVV10 is typically 25 to 35% too narrow, by our tests."], "structure": {"cell": {"a": 6.804, "b": 6.919, "c": 8.257, "beta": 106.84}, "sites": [["K", "2e", 0.2395, 0.25, 0.052], ["Na", "2e", 0.214, 0.25, 0.5551], ["Mg", "2e", 0.7546, 0.25, 0.6725], ["Cl", "2e", 0.5323, 0.25, 0.4034], ["Cl", "2e", 0.5636, 0.25, 0.8625], ["Cl", "4f", 0.0059, 0.4985, 0.2746]], "relaxed_in": "r²SCAN+rVV10", "before_relaxation": {"source": "a calculated one from the Alexandria database", "space_group": "P2_1/m", "cell": {"a": 7.052, "b": 7.177, "c": 8.468, "beta": 106.77}, "sites": [["K", "2e", 0.245, 0.25, 0.0534], ["Na", "2e", 0.206, 0.25, 0.5514], ["Mg", "2e", 0.7424, 0.25, 0.6734], ["Cl", "2e", 0.5251, 0.25, 0.4083], ["Cl", "2e", 0.5461, 0.25, 0.8518], ["Cl", "4f", 0.023, 0.5055, 0.2765]]}}, "values": {"formation_energy_eV_per_atom": -2.169, "energy_above_hull_meV_per_atom": 81, "cohesive_energy_eV_per_atom": 3.47, "band_gap_eV": 5.64, "gap_is_direct": true, "least_direct_gap_eV": 5.64, "density_g_per_cm3": 2.04, "volume_Å3_per_atom": 26.57, "magnetic_order": "none", "dimensions_of_bonding": 3, "is_polar": false, "nearest_neighbours_Å": {"Mg–Cl": 2.3, "Na–Cl": 2.8, "K–Cl": 3.01}, "neighbours": {"K": "8 Cl (6 at 3.01 to 3.25 and 2 at 3.70 Å) [1 more Cl at 4.41 Å]", "Na": "6 Cl at 2.80 to 2.93 Å [NaCl₆ trigonal prism]", "Mg": "4 Cl (1 at 2.30, 1 at 2.31 and 2 at 2.34 Å) [MgCl₄ tetrahedron, angles 96 to 114°]", "Cl1": "1 Mg at 2.30 Å, 1 Na at 2.80 Å and 1 K at 3.01 Å", "Cl2": "1 Mg at 2.31 Å, 1 Na at 2.93 Å and 3 K (1 at 3.05 and 2 at 3.70 Å)", "Cl3": "1 Mg at 2.34 Å, 2 Na at 2.90 and 2.91 Å and 2 K at 3.24 and 3.25 Å"}, "shortest_distances_of_other_pairs_Å": {"Na–Mg": 3.52, "K–Mg": 3.84}, "lowest_mixture_of_other_formulas": [{"formula": "KMgCl3", "space_group": "Pnma", "share_of_atoms": 0.714, "formation_energy_eV_per_atom": -2.292, "structure_is_from": "Alexandria"}, {"formula": "NaCl", "space_group": "Fm-3m", "share_of_atoms": 0.286, "formation_energy_eV_per_atom": -2.147, "structure_is_from": "the Materials Project"}], "energy_above_that_mixture_meV_per_atom": 81}, "notes_on_the_results": {"notes": ["Through its 6 Cl, Na shares edges with 2 Na and 2 Mg, and corners with 2 Mg. Through its 4 Cl, Mg shares edges with 2 Na, and corners with 2 Na. That count leaves out K.", "No moments survive from a start with parallel spins.", "The band gap is direct, at Γ."], "on_the_method": {"known_error": "On compounds with a large volume per atom in our tests, it missed measured formation enthalpies by 0.06 eV per atom and volumes by 1.7% on average. Its competing phases and elements may have used any of our builds. Put on one zero, their energies agreed within 0.13 meV per atom in nine of ten, but about one magnetic run in fifty ended in another state."}}, "run_times": {"relaxation_and_ground_state": ["The learned potential PET-MAD, first guess at the structure, which DFT may not use (14 atoms): 12 s on 4 vCPUs (AMD EPYC).", "r²SCAN+rVV10 single point (14 atoms, 24 k-points, spin-polarised): 23 s on 4 vCPUs (Intel Xeon).", "r²SCAN+rVV10 single point (14 atoms, 120 k-points): 12 s on 16 vCPUs (Intel Xeon).", "r²SCAN+rVV10 relaxation (14 atoms, 24 k-points, 6 steps): 10 s on 16 vCPUs (Intel Xeon).", "r²SCAN+rVV10 single point with band energies (14 atoms, 24 k-points, bands at 84 k-points): 12 s on 16 vCPUs (AMD EPYC).", "r²SCAN+rVV10 single point with band energies (14 atoms, 24 k-points, bands at 16 k-points): 17 s on 4 vCPUs (Intel Xeon).", "Together these used 13 vCPU-minutes."]}}